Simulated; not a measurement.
{"material": "amorphous Sb₂₀Ag₁₅Ge₁₅Se₅₀", "nominal_atomic_percent": {"Ag": 15.0, "Ge": 15.0, "Sb": 20.0, "Se": 50.0}, "how_its_cells_were_made": "The learned potential PET-MAD-S 1.6 cooled 6 melts of about 100 atoms (starting temperature 1100 to 1200 K) at 8.6 to 9.4 K/ps, under 1 GPa and with its pressure corrected to DFT's, to 45% of their starting temperature, and then to 300 K in a few ps. VASP, in r²SCAN+rVV10 without spin, then relaxed each glass's atoms and volume at 0 K. The melts were cooled under a load, which was chosen to bring six trial glasses near their measured densities. So fast a quench leaves more disorder than a real glass has, and the composition may really crystallise or unmix.", "cell": "Number 6 of 6. One cell's values scatter about the glass's.", "atoms_in_the_cell": {"Ag": 15, "Ge": 15, "Sb": 21, "Se": 51}, "structure": {"method": "A learned potential's quench, last relaxed in r²SCAN+rVV10 by our DFT code.", "cubic_cell_side_angstrom": 13.936, "positions_angstrom": {"Ag": [[11.6, 9.35, 8.94], [10.76, 0.99, 4.43], [4.48, 0.4, 0.54], [9.96, 7.14, 7.88], [4.4, 8.93, 3.1], [0.62, 10.13, 10.45], [0.89, 12.21, 1.27], [4.12, 3.59, 8.21], [0.68, 2.91, 0.06], [11.58, 12.13, 4.12], [4.46, 11.57, 13.63], [7.36, 3.74, 2.56], [9.9, 4.54, 3.86], [4.42, 5.99, 3.19], [8.33, 3.3, 10.7]], "Ge": [[13.51, 11.6, 7.14], [4.09, 5.82, 12.16], [6.47, 7.83, 6.84], [13.39, 6.83, 6.32], [7.31, 9.48, 1.13], [12.61, 13.42, 1.9], [9.7, 10.06, 0.42], [8.11, 10.79, 9.23], [12.69, 9.74, 12.87], [1.98, 5.89, 6.17], [4.15, 7.06, 8.94], [5.69, 1.11, 6.1], [11.31, 7.77, 3.07], [7.3, 2.42, 13.14], [11.43, 1.43, 12.64]], "Sb": [[11.81, 3.5, 8.06], [7.13, 12.62, 5.78], [2.81, 12.41, 7.65], [0.98, 13.75, 11.82], [13.89, 5.92, 2.11], [10.88, 13.13, 8.92], [4.89, 2.73, 4.06], [1.25, 9.97, 4.57], [1.9, 2.44, 3.67], [4.7, 12.58, 9.97], [12.34, 4.52, 5.37], [10.23, 7.29, 11.31], [7.77, 5.56, 13.38], [10.8, 3.17, 0.7], [3.58, 2.58, 12.21], [1.44, 7.95, 0.49], [5.22, 6.16, 0.59], [7.17, 6.93, 4.21], [3.17, 13.17, 3.72], [8.3, 13.03, 13.21], [7.53, 4.2, 6.48]], "Se": [[2.33, 5.51, 8.62], [8.74, 6.12, 1.83], [13.92, 12.85, 5.19], [3.23, 11.2, 2.08], [3.95, 7.93, 11.12], [13.66, 12.39, 9.39], [9.78, 6.93, 5.05], [13.73, 9.81, 1.28], [0.31, 7.98, 11.99], [11.5, 1.17, 7.03], [2.22, 4.43, 2.06], [13.38, 2.02, 11.45], [5.14, 8.82, 0.26], [8.43, 9.27, 7.37], [6.16, 10.41, 10.43], [1.02, 9.68, 7.27], [11.04, 8.02, 13.77], [12.81, 4.85, 0.03], [1.99, 4.7, 12.1], [5.46, 3.22, 0.73], [6.49, 2.39, 8.04], [10.05, 10.78, 10.59], [8.46, 2.54, 4.67], [8.95, 13.04, 4.1], [12.35, 1.86, 2.48], [6.39, 6.29, 8.72], [6.74, 11.84, 1.08], [4.26, 8.76, 7.3], [6.91, 9.42, 3.62], [8.03, 13.04, 8.29], [5.46, 0.25, 3.02], [6.08, 0.33, 12.34], [10.38, 10.05, 2.82], [4.26, 5.15, 5.65], [9.71, 0.99, 11.06], [10.34, 4.77, 11.73], [9.38, 4.54, 8.36], [11.67, 13.16, 13.63], [12.59, 7.01, 8.54], [0.9, 3.59, 5.84], [2.58, 1.14, 10.2], [7.78, 7.76, 11.99], [12.68, 8.72, 5.0], [3.37, 0.89, 6.81], [8.57, 1.11, 0.97], [2.25, 7.67, 3.84], [5.32, 4.13, 10.88], [11.18, 11.21, 6.94], [3.84, 11.34, 5.46], [2.95, 11.47, 11.53], [1.82, 0.55, 0.35]]}}, "density": {"method": "The volume that VASP's r²SCAN+rVV10 gave after the learned potential's quench.", "known_error": "It was about 4% under the measured density in 32 chalcogenide glasses and films.", "g_per_cm3": 5.7}, "thermal_conductivity": {"method": "Calculated by the harmonic theory of Allen and Feldman, in r²SCAN+rVV10 without spin, by our plane-wave PAW DFT code. That relaxed the cell's atoms again at its volume, to 0.003 eV/Å, and found its force constants by perturbation theory, at 420 eV and Γ. They were interpolated to 4×4×4 wavevectors. The long-ranged forces of the Born charges are left out in this cell, where the filled and empty levels at that k-point, which may be a defect's, lie within 0.5 eV, and the levels there are smeared by 0.05 eV. A mode's diffusivity sums its couplings to the others by the heat flux, and we gave that sum's delta function a Gaussian's standard deviation of 0.34 meV, which is four spacings of the lower half of the modes. The modes have Bose–Einstein statistics, and the structure is frozen at every temperature. Anharmonicity, the long free paths of sound waves, any electrons' heat and a film's interfaces are left out.", "known_error": "It usually reads low, and it failed its check on changes. For about 35 chalcogenide glasses and films at room temperature, it gave a median of about 0.75 of the measured value, and 0.6 to 1.15 for eight in ten. Most bulk selenides read about 0.7, as did Ge₂Sb₂Te₅, the best-measured film, while one laboratory's films and two Te-rich glasses mostly read high. It followed the changes among bulk Ge–Ga–Se glasses, but among like tellurides it did worse than assuming none. Other temperatures are unchecked, and many such glasses soften or crystallise below 600 K.", "at_300_k_w_per_m_k": 0.183, "along_x_y_and_z_at_300_k_w_per_m_k": [0.199, 0.185, 0.165], "by_temperature_w_per_m_k": {"100 K": 0.166, "150 K": 0.176, "200 K": 0.18, "250 K": 0.182, "300 K": 0.183, "400 K": 0.184, "500 K": 0.184, "600 K": 0.185}}, "run_times": ["r²SCAN+rVV10 relaxation, perturbation theory and Allen–Feldman sums in our DFT code (102 atoms): 4,307 s on 16 vCPUs (AMD EPYC)."]}